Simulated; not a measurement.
{"material": "amorphous B₅₃Si₄₇ oxynitride with 32% N", "nominal_atomic_percent": {"B": 21.24, "N": 19.18, "O": 40.75, "Si": 18.83}, "how_its_cells_were_made": "The learned potential PET-MAD-S 1.6 cooled 6 melts of about 101 atoms (starting temperature 3900 to 4300 K) at 110 to 120 K/ps, with its pressure corrected to DFT's, to 45% of their starting temperature, and then to 300 K in a few ps. VASP, in r²SCAN+rVV10 without spin, then relaxed each glass's atoms and volume at 0 K. Springs kept the hot anions from pairing. So fast a quench leaves more disorder than a real glass has, and the composition may really crystallise or unmix.", "caution": "Some of these results are doubtful; see the notes after them.", "cell": "Number 6 of 6. One cell's values scatter about the glass's.", "atoms_in_the_cell": {"B": 21, "N": 19, "O": 41, "Si": 19}, "structure": {"method": "A learned potential's quench, last relaxed in r²SCAN+rVV10 by our DFT code.", "cubic_cell_side_angstrom": 10.975, "positions_angstrom": {"B": [[0.04, 8.3, 6.09], [3.43, 2.76, 5.33], [7.99, 4.19, 9.78], [2.53, 0.75, 9.41], [2.8, 7.9, 3.98], [7.71, 3.02, 3.46], [3.48, 4.03, 10.49], [9.33, 0.14, 0.92], [6.46, 7.26, 5.75], [9.89, 3.2, 6.72], [1.06, 3.35, 5.37], [3.71, 0.48, 2.23], [2.31, 2.19, 3.3], [5.23, 1.17, 6.35], [1.7, 9.78, 5.24], [0.62, 4.64, 7.17], [2.72, 0.78, 6.67], [5.41, 3.7, 4.28], [1.63, 3.0, 1.03], [9.68, 5.07, 8.66], [5.16, 5.73, 9.7]], "N": [[8.26, 5.33, 8.94], [3.84, 1.63, 6.12], [2.14, 2.73, 4.64], [9.32, 1.15, 10.82], [10.18, 4.44, 7.43], [3.88, 5.12, 9.6], [1.67, 0.12, 5.85], [6.4, 3.51, 3.5], [6.43, 1.26, 10.84], [2.07, 3.77, 10.83], [0.01, 2.53, 6.0], [8.11, 3.79, 0.14], [3.33, 6.02, 6.8], [4.33, 3.96, 5.07], [1.6, 4.61, 8.22], [5.22, 7.75, 1.84], [1.07, 4.72, 5.79], [2.93, 6.52, 4.43], [10.57, 5.25, 9.78]], "O": [[4.0, 10.18, 1.93], [3.13, 8.46, 0.14], [0.81, 7.21, 6.34], [2.64, 0.67, 8.03], [0.74, 8.93, 9.93], [9.57, 7.6, 10.71], [9.9, 8.49, 6.85], [3.65, 0.91, 10.17], [10.14, 0.16, 7.0], [4.43, 1.47, 1.67], [5.75, 6.29, 8.6], [7.93, 10.32, 4.43], [6.31, 8.54, 5.36], [2.22, 3.07, 2.24], [5.63, 0.02, 5.74], [5.66, 6.29, 5.2], [0.5, 2.22, 0.92], [7.39, 6.88, 6.7], [6.67, 4.34, 7.08], [7.39, 5.87, 1.9], [7.66, 2.93, 9.08], [10.96, 2.73, 9.36], [10.0, 9.96, 0.68], [5.85, 5.78, 10.88], [2.31, 7.15, 8.98], [10.31, 0.53, 4.34], [2.73, 0.88, 3.13], [8.7, 3.67, 2.76], [9.89, 5.53, 1.39], [8.8, 0.38, 2.15], [9.32, 9.7, 9.09], [4.5, 3.25, 10.88], [2.75, 9.0, 4.86], [6.11, 1.82, 7.17], [8.66, 2.58, 6.74], [8.03, 1.88, 4.13], [2.66, 8.13, 2.66], [1.05, 6.8, 0.38], [1.25, 0.63, 9.98], [0.42, 9.21, 5.15], [7.73, 10.03, 7.05]], "Si": [[3.81, 8.61, 1.62], [7.82, 2.05, 10.69], [7.25, 2.88, 7.44], [2.87, 5.75, 8.38], [7.05, 5.76, 7.8], [1.91, 6.19, 5.76], [0.0, 1.57, 10.48], [1.85, 7.84, 10.37], [0.85, 4.08, 9.64], [10.49, 6.32, 0.11], [4.18, 5.7, 5.36], [6.92, 10.0, 5.65], [0.05, 0.8, 5.79], [9.28, 9.85, 7.48], [4.84, 1.65, 0.11], [6.08, 6.55, 1.28], [8.81, 0.52, 3.75], [8.5, 4.71, 1.55], [10.15, 9.07, 10.31]]}}, "density": {"method": "The volume that VASP's r²SCAN+rVV10 gave after the learned potential's quench.", "known_error": "It was 4% from the measured density (root mean square) in 45 oxide glasses and dense films.", "g_per_cm3": 2.11}, "thermal_conductivity": {"method": "Calculated by the harmonic theory of Allen and Feldman, in r²SCAN+rVV10 without spin, by our plane-wave PAW DFT code. That relaxed the cell's atoms again at its volume, to 0.003 eV/Å, and found its force constants by perturbation theory, at 500 eV and Γ. They were interpolated to 4×4×4 wavevectors, with the long-ranged forces of the Born charges. A mode's diffusivity sums its couplings to the others by the heat flux, and we gave that sum's delta function a Gaussian's standard deviation of 2 meV, which is four spacings of the lower half of the modes. The modes have Bose–Einstein statistics, and the structure is frozen at every temperature. Anharmonicity, the long free paths of sound waves, any electrons' heat and a film's interfaces are left out.", "known_error": "It usually reads low, and it failed its check on films. For about 55 bulk oxide glasses at room temperature, it gave a median 0.8 of the measured value, and 0.65 to 1.1 for eight in ten. About a quarter of those were measured as diffusivities, which we multiplied by our own heat capacities. For 19 oxide and nitride films the median was 0.8 too, but that range was 0.5 to 1.6, and it predicted the changes between one laboratory's films no better than assuming none. In–Zn and In–Ga–Zn oxides read 0.45 to 0.75, and no oxide of Hf or Zr could be checked. Other temperatures are nearly unchecked, and the cold values can be much lower still, as Si₃N₄'s was at 100 K.", "at_300_k_w_per_m_k": 0.815, "along_x_y_and_z_at_300_k_w_per_m_k": [0.888, 0.874, 0.685], "by_temperature_w_per_m_k": {"100 K": 0.363, "150 K": 0.52, "200 K": 0.642, "250 K": 0.738, "300 K": 0.815, "400 K": 0.93, "500 K": 1.01, "600 K": 1.06}}, "dielectric_response": {"method": "Perturbation theory in r²SCAN+rVV10 by our DFT code, on a shifted 2×2×2 mesh, with the ions' part from the harmonic modes at Γ. One soft mode can dominate that part in a cell.", "known_error": "These weren't themselves checked against measurements. In 356 oxide cells both constants were a median 2% above those of a method in VASP, whose static constant erred by about 25% against measured oxides. That one was 1.6 to 1.8 times too high for five of nine films with much La or Zr, and only 0.4 to 0.6 of the four highest measured constants, those of Nb₂O₅, SrTa₂O₆, LaLuO₃ and a bismuth borate.", "electronic_dielectric_constant": 2.51, "static_dielectric_constant": 4.25, "mean_born_charges_e": {"B": 2.15, "N": -1.93, "O": -1.69, "Si": 3.2}}, "notes_on_the_results": {"caution": ["In this cell, as last relaxed in r²SCAN+rVV10 by our DFT code, boron has only two neighbours within 2 Å at 1 of 21 sites. The learned potential's fast quench often leaves such atoms, which a real glass needn't have. In r²SCAN+rVV10, cells with them typically have a harmonic mode at 1,800 to 2,100 cm⁻¹, which cells without them lack."]}, "run_times": ["r²SCAN+rVV10 relaxation, perturbation theory with a field and Allen–Feldman sums in our DFT code (100 atoms): 394 s on 16 vCPUs (AMD EPYC)."]}